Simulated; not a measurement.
{"material": "amorphous SiO₂/largely crystalline HfO₂ with an oxide layer of 75% Ta and 25% Al", "family": "dipole layers between amorphous silica and largely crystalline hafnia", "design": {"dopant": "Al", "codopant": "Ta", "share": 75}, "added_cations_1e14_per_cm2": {"Al": 1.81, "Ta": 5.44}, "method": "Learned potentials made this structure. NEP89 quenched the two films, and PET-MAD relaxed them, and then, with every mass set to 25 u, melted the middle of the stack at 5000 K, held it at 3200 K for 4.5 ps, cooled it to 1400 K in 9 ps and then to 100 K, and relaxed it. r²SCAN at 500 eV (PAW, Γ point, dipole correction) then relaxed it for up to 12 steps, towards 0.12 eV/Å. Atoms tagged 0 stayed where the potentials put them, and those tagged 2 moved as one body. The undoped stacks' and crystalline oxides' values were calculated beforehand in the DFT code, with the same PAW files. A threshold shift is the vacuum step of a blank, which is the same stack with a layer of HfO₂, less this stack's.", "check_against_measurements": "This method missed its check: for six elements, differences between mean shifts were 0.32 V off, where 0.25 was allowed and predicting no change gives 0.44. That supports a large change's direction, and not its size. The other quantities are unchecked. Measured with Al alone, in other stacks: +40 mV for each 10¹⁴/cm² (Suarez-Segovia et al., IEEE Electron Device Letters), and +0.12 V for 0.56 nm of its oxide (Zheng et al., IEEE Transactions on Electron Devices, 2022).", "limits": "There is no silicon channel, gate metal or fixed charge, and the layer was put at the interface by hand. The potentials have no explicit long-range electrostatics. PET-MAD's energies favour large dipoles more than r²SCAN's do, so it probably exaggerates differences between layers. The slab's free faces can set its gap. The melt's height is fixed by an assumed volume for each oxide, which the added thickness mostly repeats.", "note": "This is one small glass. Its step scatters from glass to glass by 0.6 to 1.2 V, depending on the layer, so only the mean of many is a prediction. A state's shares are as the DFT code divides it among the atoms, and another division would give other shares.", "zero_of_the_shifts": "The blank only adds HfO₂ to HfO₂, which should shift nothing, yet its vacuum step lies 0.26 ± 0.05 V from that of the stack with no layer, for an unknown cause. So the zero of these shifts is unsure by about that much, and those from the blank were mostly more negative than the measured ones.", "threshold_shift_of_all_cells_V": {"mean": 0.017, "standard_error": 0.079, "cells": 126, "mean_from_the_stack_with_no_layer": 0.278}, "r2SCAN": {"vacuum_step_hafnia_less_silica_eV": -0.928, "slab_gap_eV": 3.587, "highest_filled_state_shares": {"O": 0.95, "Si": 0.0, "Hf": 0.05, "Al": 0.0, "Ta": 0.0}, "lowest_empty_state_shares": {"O": 0.35, "Si": 0.02, "Hf": 0.01, "Al": 0.01, "Ta": 0.61}, "threshold_shift_V": 0.16, "largest_force_left_eV_per_angstrom": 0.1, "dopants": {"Al": {"effective_coordination_number": 3.97, "oxygen_bond_angstrom": 1.751, "share_of_its_oxygens_on_Si": 0.38, "share_of_its_oxygens_on_Hf": 0.12}, "Ta": {"effective_coordination_number": 4.54, "oxygen_bond_angstrom": 1.896, "share_of_its_oxygens_on_Si": 0.3, "share_of_its_oxygens_on_Hf": 0.3}}, "Si_O_Si_bridges": 42, "oxygens_on_one_Si": 12, "O_O_bonds": 0}, "structure_from_the_learned_potentials": {"cell_angstrom": [10.5, 10.5, 30.0], "elements": "O Si Si O O Si Si O O Si O O O O O O Si Si O O O O O Si O O O O O Si O O Si Si Si O O O O O Si O Si O O Si O Si O O O O O O Si Si Si O Si O Si O O O O O Si Si Si O O O O O Hf O O O O O Hf O Hf O Hf O O O O Hf O O O O O Hf O Hf Hf O Hf O O Hf Hf O O O O Hf O O Hf O O Hf Hf O Hf Hf O Hf Hf O O O Hf O O O O Hf O Hf O O Hf Hf O O O O O O O O O Al O O O O O O Ta Ta O O O Ta O Ta Ta O O O Ta Al O O", "tags": "10001001011011011111001100001111101001110010110010011001110010110010011122221221212122121122222112222121121211221221121211111121211221122211111111111111111111111111111111", "positions_angstrom": [[0.758, 5.967, 9.743], [0.858, 0.258, 6.84], [0.683, 7.931, 6.492], [0.767, 7.976, 8.123], [3.385, 8.338, 12.785], [5.648, 7.048, 6.747], [1.409, 3.101, 6.905], [1.774, 8.155, 17.239], [6.904, 7.275, 5.695], [8.692, 5.163, 14.551], [5.992, 6.561, 19.066], [8.52, 2.298, 8.368], [3.855, 1.835, 9.917], [5.215, 0.194, 11.699], [2.857, 6.079, 8.212], [1.556, 0.245, 16.072], [0.543, 7.098, 14.14], [5.136, 1.619, 10.891], [9.346, 7.405, 11.138], [1.8, 8.772, 10.555], [10.346, 3.455, 6.647], [1.143, 9.414, 5.958], [10.461, 2.929, 13.091], [9.232, 9.0, 11.362], [4.306, 6.373, 6.091], [8.108, 4.556, 7.146], [7.948, 8.412, 7.779], [8.141, 2.042, 5.895], [7.789, 9.734, 11.411], [7.669, 2.599, 9.724], [9.502, 6.508, 13.995], [3.09, 6.63, 10.799], [4.86, 7.572, 13.085], [8.178, 8.204, 6.159], [6.214, 9.488, 11.232], [1.36, 10.481, 8.363], [1.685, 6.778, 5.964], [1.461, 2.071, 10.896], [6.046, 9.342, 9.66], [1.223, 6.899, 12.64], [8.206, 0.493, 6.448], [6.148, 6.028, 7.895], [9.251, 3.588, 12.204], [6.993, 0.261, 7.543], [9.775, 9.289, 16.209], [2.304, 7.708, 11.696], [1.627, 2.932, 8.492], [8.802, 3.104, 6.971], [10.027, 9.599, 10.058], [5.395, 8.51, 7.476], [6.852, 3.969, 9.397], [8.542, 2.623, 11.101], [2.906, 4.244, 10.171], [9.749, 0.4, 6.962], [2.838, 5.842, 6.618], [2.467, 2.707, 9.849], [9.753, 6.051, 10.356], [9.606, 9.233, 12.949], [6.639, 9.308, 8.212], [1.596, 1.596, 6.272], [1.599, 6.558, 17.011], [2.412, 4.269, 6.332], [5.819, 8.08, 11.894], [6.478, 1.56, 9.997], [9.667, 7.594, 5.969], [8.064, 9.692, 5.453], [2.364, 5.692, 9.698], [0.899, 9.18, 9.214], [7.376, 5.182, 8.464], [8.573, 5.927, 9.256], [9.816, 4.82, 11.362], [9.638, 4.169, 15.472], [4.56, 6.608, 22.735], [4.23, 8.357, 24.546], [3.082, 10.108, 24.12], [7.039, 4.858, 24.5], [5.964, 4.871, 20.956], [9.484, 8.36, 24.543], [7.082, 10.111, 22.54], [8.479, 4.861, 20.716], [0.418, 1.358, 23.014], [9.969, 1.842, 17.048], [5.675, 4.857, 23.022], [5.573, 10.028, 17.845], [3.085, 3.107, 24.118], [1.787, 4.863, 24.496], [0.498, 3.145, 18.99], [7.088, 6.602, 22.538], [5.982, 1.049, 20.665], [7.572, 10.048, 20.461], [4.558, 3.108, 22.727], [4.556, 10.11, 22.736], [9.809, 6.611, 22.73], [1.786, 1.358, 24.486], [9.483, 4.863, 24.547], [1.84, 10.248, 20.377], [3.471, 6.871, 19.366], [8.338, 6.608, 24.123], [5.673, 1.36, 23.025], [9.481, 1.354, 24.542], [8.336, 3.109, 24.128], [4.145, 9.967, 15.247], [1.832, 3.112, 22.534], [1.962, 3.201, 20.345], [4.621, 4.939, 19.416], [7.088, 3.108, 22.542], [3.108, 1.551, 20.194], [9.808, 3.112, 22.738], [0.644, 1.369, 20.872], [9.707, 1.422, 19.118], [9.802, 10.108, 22.725], [7.042, 8.358, 24.492], [9.707, 4.73, 19.129], [1.832, 10.105, 22.533], [1.837, 6.607, 22.534], [7.21, 3.028, 20.444], [7.479, 6.628, 20.452], [4.227, 1.362, 24.546], [4.799, 8.32, 18.959], [3.085, 6.607, 24.121], [3.04, 3.806, 18.614], [4.684, 1.185, 18.968], [1.815, 6.499, 20.384], [7.174, 10.189, 14.94], [0.548, 4.94, 20.831], [1.12, 8.356, 20.812], [0.423, 4.862, 23.019], [3.119, 4.853, 20.841], [1.789, 8.36, 24.49], [8.509, 1.416, 20.836], [8.338, 0.015, 18.733], [8.336, 10.107, 24.122], [7.039, 1.362, 24.501], [6.709, 6.259, 17.07], [8.538, 8.258, 20.574], [4.229, 4.854, 24.541], [0.422, 8.361, 23.015], [5.671, 8.359, 23.022], [4.153, 1.986, 17.195], [8.308, 5.999, 18.344], [5.548, 3.045, 19.286], [0.669, 10.374, 18.727], [4.964, 7.651, 17.026], [2.145, 0.948, 13.424], [3.549, 9.789, 19.45], [8.451, 3.114, 18.843], [1.849, 3.087, 15.821], [0.748, 9.57, 17.17], [4.667, 5.947, 12.965], [8.22, 4.224, 13.284], [5.94, 8.524, 20.693], [5.488, 7.941, 14.477], [7.343, 8.08, 16.472], [2.827, 5.567, 16.735], [5.833, 9.118, 16.049], [2.419, 10.057, 14.613], [7.39, 5.483, 15.39], [2.583, 3.734, 12.905], [0.825, 6.056, 18.43], [0.084, 2.542, 15.536], [4.525, 3.699, 14.887], [8.991, 9.9, 14.675], [4.332, 4.1, 13.139], [9.712, 1.061, 14.536], [0.87, 6.376, 15.545], [1.158, 8.621, 14.398], [3.582, 3.736, 16.724], [1.528, 2.35, 12.568], [5.178, 2.835, 11.999], [5.19, 4.768, 17.326]]}, "structure_after_r2SCAN": {"cell_angstrom": [10.5, 10.5, 30.0], "elements": "O Si Si O O Si Si O O Si O O O O O O Si Si O O O O O Si O O O O O Si O O Si Si Si O O O O O Si O Si O O Si O Si O O O O O O Si Si Si O Si O Si O O O O O Si Si Si O O O O O Hf O O O O O Hf O Hf O Hf O O O O Hf O O O O O Hf O Hf Hf O Hf O O Hf Hf O O O O Hf O O Hf O O Hf Hf O Hf Hf O Hf Hf O O O Hf O O O O Hf O Hf O O Hf Hf O O O O O O O O O Al O O O O O O Ta Ta O O O Ta O Ta Ta O O O Ta Al O O", "tags": "10001001011011011111001100001111101001110010110010011001110010110010011122221221212122121122222112222121121211221221121211111121211221122211111111111111111111111111111111", "positions_angstrom": [[0.766, 5.976, 9.738], [0.858, 0.258, 6.84], [0.683, 7.931, 6.492], [0.767, 7.976, 8.123], [3.395, 8.357, 12.763], [5.648, 7.048, 6.747], [1.409, 3.101, 6.905], [1.758, 8.21, 17.174], [6.904, 7.275, 5.695], [8.655, 5.225, 14.487], [5.911, 6.626, 18.974], [8.52, 2.298, 8.368], [3.839, 1.827, 9.91], [5.214, 0.198, 11.682], [2.857, 6.079, 8.212], [1.547, 0.286, 16.021], [0.516, 7.152, 14.088], [5.128, 1.623, 10.877], [9.339, 7.412, 11.105], [1.813, 8.789, 10.542], [10.346, 3.455, 6.647], [1.143, 9.414, 5.958], [10.438, 2.97, 13.081], [9.23, 9.006, 11.346], [4.306, 6.373, 6.091], [8.108, 4.556, 7.146], [7.948, 8.412, 7.779], [8.141, 2.042, 5.895], [7.793, 9.753, 11.401], [7.659, 2.596, 9.72], [9.476, 6.555, 13.922], [3.102, 6.648, 10.78], [4.866, 7.597, 13.078], [8.178, 8.204, 6.159], [6.219, 9.495, 11.23], [1.36, 10.481, 8.363], [1.685, 6.778, 5.964], [1.437, 2.111, 10.894], [6.054, 9.326, 9.659], [1.226, 6.917, 12.609], [8.206, 0.493, 6.448], [6.148, 6.028, 7.895], [9.227, 3.608, 12.18], [6.993, 0.261, 7.543], [9.75, 9.326, 16.17], [2.315, 7.724, 11.679], [1.627, 2.932, 8.492], [8.802, 3.104, 6.971], [10.027, 9.604, 10.045], [5.395, 8.51, 7.476], [6.852, 3.969, 9.397], [8.527, 2.616, 11.1], [2.915, 4.251, 10.159], [9.749, 0.4, 6.962], [2.838, 5.842, 6.618], [2.46, 2.715, 9.85], [9.754, 6.059, 10.335], [9.619, 9.229, 12.922], [6.639, 9.308, 8.212], [1.596, 1.596, 6.272], [1.56, 6.616, 16.948], [2.412, 4.269, 6.332], [5.835, 8.083, 11.885], [6.464, 1.558, 9.972], [9.667, 7.594, 5.969], [8.064, 9.692, 5.453], [2.368, 5.7, 9.697], [0.899, 9.18, 9.214], [7.376, 5.182, 8.464], [8.581, 5.931, 9.232], [9.812, 4.815, 11.324], [9.597, 4.241, 15.418], [4.47, 6.68, 22.642], [4.14, 8.43, 24.453], [2.992, 10.18, 24.027], [6.949, 4.93, 24.407], [5.88, 4.952, 20.864], [9.393, 8.433, 24.45], [6.992, 10.184, 22.447], [8.399, 4.923, 20.63], [0.328, 1.43, 22.921], [9.898, 1.906, 16.962], [5.585, 4.93, 22.928], [5.533, 10.104, 17.802], [2.995, 3.18, 24.025], [1.697, 4.936, 24.403], [0.419, 3.215, 18.895], [6.998, 6.674, 22.445], [5.893, 1.116, 20.58], [7.485, 10.113, 20.371], [4.468, 3.18, 22.634], [4.466, 10.183, 22.642], [9.719, 6.684, 22.637], [1.696, 1.43, 24.393], [9.392, 4.936, 24.454], [1.761, 10.319, 20.293], [3.387, 6.939, 19.278], [8.248, 6.681, 24.03], [5.583, 1.432, 22.932], [9.39, 1.426, 24.449], [8.246, 3.181, 24.035], [4.141, 10.047, 15.196], [1.742, 3.184, 22.441], [1.876, 3.27, 20.254], [4.538, 5.015, 19.334], [6.998, 3.181, 22.449], [3.02, 1.617, 20.121], [9.718, 3.184, 22.645], [0.557, 1.439, 20.777], [9.628, 1.483, 19.041], [9.712, 10.18, 22.632], [6.951, 8.43, 24.399], [9.626, 4.791, 19.038], [1.742, 10.178, 22.44], [1.747, 6.68, 22.44], [7.133, 3.098, 20.354], [7.391, 6.686, 20.373], [4.137, 1.435, 24.453], [4.711, 8.385, 18.886], [2.994, 6.679, 24.028], [2.96, 3.859, 18.529], [4.594, 1.252, 18.909], [1.733, 6.57, 20.3], [7.156, 10.249, 14.879], [0.465, 5.013, 20.733], [1.043, 8.425, 20.72], [0.333, 4.934, 22.926], [3.037, 4.923, 20.751], [1.699, 8.432, 24.397], [8.426, 1.48, 20.75], [8.28, 0.068, 18.65], [8.246, 10.18, 24.029], [6.949, 1.435, 24.408], [6.65, 6.336, 16.986], [8.436, 8.322, 20.497], [4.139, 4.926, 24.448], [0.332, 8.434, 22.922], [5.581, 8.432, 22.929], [4.079, 2.036, 17.124], [8.232, 6.059, 18.256], [5.466, 3.115, 19.212], [0.608, 10.446, 18.64], [4.921, 7.736, 16.951], [2.134, 0.996, 13.391], [3.462, 9.857, 19.359], [8.37, 3.178, 18.754], [1.798, 3.148, 15.743], [0.725, 9.616, 17.105], [4.663, 5.98, 12.962], [8.186, 4.268, 13.23], [5.84, 8.582, 20.614], [5.491, 8.006, 14.456], [7.326, 8.156, 16.434], [2.79, 5.631, 16.665], [5.82, 9.212, 16.018], [2.415, 10.1, 14.567], [7.346, 5.576, 15.299], [2.568, 3.788, 12.878], [0.756, 6.119, 18.34], [0.033, 2.604, 15.463], [4.5, 3.698, 14.831], [8.967, 9.924, 14.635], [4.326, 4.126, 13.093], [9.687, 1.082, 14.48], [0.813, 6.436, 15.497], [1.151, 8.669, 14.342], [3.542, 3.79, 16.654], [1.516, 2.405, 12.561], [5.173, 2.843, 11.968], [5.137, 4.819, 17.239]]}, "run_times": ["melt and quench of 2 cells with the learned potential PET-MAD, 64 runs (170 atoms): 2,696 to 5,265 s each on 4 vCPUs (AMD EPYC, Intel Xeon).", "r²SCAN relaxation, 128 runs (170 atoms): 122 to 1,030 s each on 16 vCPUs (AMD EPYC, Intel Xeon).", "HSE06 single point, 4 runs (170 atoms): 577 to 1,175 s each on 16 vCPUs (Intel Xeon)."]}